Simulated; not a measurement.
{"formula": "LuBi2O4I", "space_group": "P4/mmm", "property": "electronic permittivity and Born charges", "method": {"name": "HSE06 perturbation theory, with the ions held, on the structure from r²SCAN", "program": "dft", "known_error": "In our tests of HSE06 on 19 crystals without moments, the electronic permittivity was typically 2% from the measured one, and at worst 35% too low."}, "notes": ["The indices and the reflectance, at normal incidence, hold well below the gap and above the vibrations, and the polarisability is by Clausius and Mossotti's relation. A single permittivity is a mean over directions, and the single index and the reflectance follow from the mean electronic permittivity. The principal indices are listed lowest first, and the birefringence is their spread.", "Tensors have x along a and y in the plane of a and b, and a Born tensor is that of the atom at its site's listed position, with a row for each direction of the field.", "The structure's stability wasn't tested in HSE06.", "The values leave out spin–orbit coupling.", "The remaining notes are on the crystal's structure and ground state.", "The gap in r²SCAN is typically 20 to 30% too narrow, by our tests.", "With spin–orbit coupling a gap in r²SCAN is usually too narrow, so it needn't be nearer the real one than the gap without."], "values": {"electronic_permittivity": 5.69, "refractive_index": 2.39, "principal_refractive_indices": [2.276, 2.438, 2.438], "birefringence": 0.161, "reflectance_below_the_gap": 0.167, "electronic_polarisability_Å3_per_formula_unit": 21.2, "electronic_permittivity_tensor": [[5.94, 0, 0], [0, 5.94, 0], [0, 0, 5.18]], "born_charges_e": [{"site": "Lu", "mean": 4.29, "tensor": [[3.7, 0, 0], [0, 3.7, 0], [0, 0, 5.47]]}, {"site": "Bi", "mean": 4.46, "tensor": [[5.15, 0, 0], [0, 5.15, 0], [0, 0, 3.08]]}, {"site": "O", "mean": -2.86, "tensor": [[-3.98, 0, 0], [0, -2.16, 0], [0, 0, -2.44]]}, {"site": "I", "mean": -1.77, "tensor": [[-1.72, 0, 0], [0, -1.72, 0], [0, 0, -1.87]]}]}, "structure": {"cell": {"a": 3.879, "c": 9.668}, "sites": [["Lu", "1a", 0, 0, 0], ["Bi", "2h", 0.5, 0.5, 0.2528], ["O", "4i", 0, 0.5, 0.1384], ["I", "1b", 0, 0, 0.5]], "relaxed_in": "r²SCAN", "starting_structure": "a measured one from the Crystallography Open Database"}, "ground_state": {"method": "r²SCAN", "program": "dft", "energy_above_hull_meV_per_atom": 0, "magnetic_order": "none"}, "run_times": {"this_property": ["HSE06 single point (8 atoms, 32 k-points): 10 s on 16 vCPUs (AMD EPYC).", "HSE06 DFPT permittivity and Born charges with their ground state (8 atoms, 32 k-points, 400-point k-mesh for the field's response in a reduced basis, 576-point k-mesh for the sum of the electric susceptibility, 18-point k-mesh for the exact exchange in that response): 9.2 min on 32 vCPUs (AMD EPYC).", "Together these used 4.9 vCPU-hours."]}}